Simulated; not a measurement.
{"formula": "Sr2Ca2Sb2S", "space_group": "I4/mmm", "property": "relaxed structure and formation energy", "method": {"name": "r²SCAN+rVV10", "program": "dft", "known_error": "On compounds with a large volume per atom in our tests, it missed measured formation enthalpies by 0.06 eV per atom and volumes by 1.7% on average. Its competing phases and elements may have used one too. Put on one zero, their energies agreed within 0.13 meV per atom in nine of ten, but about one magnetic run in fifty ended in another state."}, "notes": ["A learned potential took the relaxation's first steps, and DFT finished it. No distortion of lower symmetry was looked for, except any that an order of spins or orbitals brings, so the crystal may be unstable against one.", "The values with spin–orbit coupling rest on a further run, with no atom moved. All the others leave it out.", "The hull is built from a list of measured and predicted phases of these elements, in the same method. Most of those were relaxed by a learned potential and then loosely by DFT, which in a few left the potential's cell as it was.", "Our list of phases has no other structure of this formula, so none was compared.", "Without spin–orbit coupling, a narrow gap in r²SCAN+rVV10 of a compound of Sb, Te, Hg or Tl can be too wide as well as too narrow.", "With spin–orbit coupling a gap in r²SCAN+rVV10 is usually too narrow, so it needn't be nearer the real one than the gap without."], "structure": {"cell": {"a": 5.161, "c": 17.11}, "sites": [["Sr", "4e", 0, 0, 0.1751], ["Ca", "4c", 0, 0.5, 0], ["Sb", "4e", 0, 0, 0.3691], ["S", "2a", 0, 0, 0]], "relaxed_in": "r²SCAN+rVV10", "before_relaxation": {"source": "a calculated one from the Alexandria database", "space_group": "I4/mmm", "cell": {"a": 5.205, "c": 17.227}, "sites": [["Sr", "4e", 0, 0, 0.1752], ["Ca", "4c", 0, 0.5, 0], ["Sb", "4e", 0, 0, 0.3691], ["S", "2a", 0, 0, 0]]}}, "values": {"formation_energy_eV_per_atom": -1.581, "energy_above_hull_meV_per_atom": 22, "cohesive_energy_eV_per_atom": 4.01, "band_gap_eV": 1.13, "gap_is_direct": false, "least_direct_gap_eV": 1.43, "density_g_per_cm3": 3.87, "volume_Å3_per_atom": 32.56, "magnetic_order": "none", "formation_energy_with_spin_orbit_eV_per_atom": -1.581, "band_gap_with_spin_orbit_eV": 1.01, "least_direct_gap_with_spin_orbit_eV": 1.26, "dimensions_of_bonding": 3, "is_polar": false, "nearest_neighbours_Å": {"Ca–S": 2.58, "Sr–S": 3.0, "Sr–Sb": 3.32}, "neighbours": {"Sr": "1 S at 3.00 Å and 5 Sb (1 at 3.32 and 4 at 3.73 Å)", "Ca": "2 S at 2.58 Å (180° apart) and 4 Sb at 3.42 Å", "Sb": "5 Sr (1 at 3.32 and 4 at 3.73 Å) and 4 Ca at 3.42 Å", "S": "4 Ca at 2.58 Å and 2 Sr at 3.00 Å [SCa₄Sr₂ octahedron]"}, "shortest_distances_of_other_pairs_Å": {"Ca–Ca": 3.65, "Sr–Ca": 3.95}, "lowest_mixture_of_other_formulas": [{"formula": "Sr3Sb2", "space_group": "Pnma", "share_of_atoms": 0.357, "formation_energy_eV_per_atom": -1.257, "structure_is_by_analogy": true}, {"formula": "SrCa2Sb2", "space_group": "P-3m1", "share_of_atoms": 0.357, "formation_energy_eV_per_atom": -1.244, "structure_is_by_analogy": true}, {"formula": "CaS", "space_group": "Fm-3m", "share_of_atoms": 0.286, "formation_energy_eV_per_atom": -2.485, "structure_is_from": "the Materials Project"}], "energy_above_that_mixture_meV_per_atom": 22}, "notes_on_the_results": {"notes": ["The formation energy is relative to fcc Sr (ferromagnetic in r²SCAN+rVV10, unlike the real metal; the moments lower it by about 8 meV per atom), fcc Ca, rhombohedral Sb and orthorhombic S₈.", "No moments survive from a start with parallel spins.", "The band gap is indirect, from Γ to the zone-boundary point k = (0, 0, 1). The least direct gap lies at the zone-boundary point k = (0, 0, 1). Here k is in the reciprocal axes of the conventional cell."]}, "run_times": {"relaxation_and_ground_state": ["The learned potential PET-MAD, first guess at the structure, which DFT may not use (7 atoms): 12 s on 4 vCPUs (Intel Xeon).", "r²SCAN+rVV10 single point, 3 runs (7 atoms): from 7 s (32 k-points) to 12 s (147 k-points) on 4 vCPUs (AMD EPYC), summing to 29 s.", "r²SCAN+rVV10 relaxation (7 atoms, 36 k-points, 5 steps): 15 s on 4 vCPUs (AMD EPYC).", "r²SCAN+rVV10 single point with band energies, 2 runs (7 atoms, 75 k-points): 11 s (bands at 13 k-points) and 17 s (bands at 50 k-points) on 4 vCPUs (AMD EPYC).", "r²SCAN+rVV10+SOC single point with band energies (7 atoms, 32 k-points, bands at 10 k-points): 17 s on 4 vCPUs (AMD EPYC).", "r²SCAN+rVV10+SOC single point with band energies (7 atoms, 32 k-points, with a search for the band edges over many further k-points): 13 s on 16 vCPUs (AMD EPYC).", "Together these used 10 vCPU-minutes."]}}